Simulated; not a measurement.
{"formula": "La3Ge3Si", "space_group": "Imm2", "property": "electric field gradients and quadrupole couplings", "method": {"name": "r²SCAN", "program": "dft", "known_error": "In our tests on 74 crystals, 83 quadrupole couplings of various elements lay typically 10% from the measured ones, and within 25% four times in five, though small ones can be far off."}, "notes": ["The gradients are for atoms at rest. Vzz is the tensor's principal value of largest size. A coupling is the size of eQVzz/h, for the isotope's tabulated quadrupole moment Q (Stone, IAEA, INDC(NDS)-0833, 2021). A site's number counts its element's sites in the structure's order."], "caution": "Some of these results are doubtful; see the notes after them.", "structure": {"cell": {"a": 4.104, "b": 4.623, "c": 18.581}, "sites": [["La", "2a", 0, 0, 0], ["La", "2a", 0, 0, 0.36], ["La", "2b", 0, 0.5, 0.6783], ["Ge", "2a", 0, 0, 0.5335], ["Ge", "2a", 0, 0, 0.8303], ["Ge", "2b", 0, 0.5, 0.2435], ["Si", "2b", 0, 0.5, 0.1131]], "relaxed_in": "r²SCAN", "starting_structure": "a calculated one from the Alexandria database"}, "values": {"sites": {"La1": {"Vzz_1e21_V_per_m2": 2.96, "asymmetry": 0.57, "Vzz_axis": "along c (towards a neighbouring Ge)", "isotope": "139La", "quadrupole_coupling_size_MHz": 14.7, "highest_NQR_line_MHz": 3.05}, "La2": {"Vzz_1e21_V_per_m2": 4.75, "asymmetry": 0.29, "Vzz_axis": "along c (towards a neighbouring Ge)", "isotope": "139La", "quadrupole_coupling_size_MHz": 23.7, "highest_NQR_line_MHz": 5.03}, "La3": {"Vzz_1e21_V_per_m2": 3.61, "asymmetry": 0.9, "Vzz_axis": "along c", "isotope": "139La", "quadrupole_coupling_size_MHz": 18.0, "highest_NQR_line_MHz": 3.52}, "Ge1": {"Vzz_1e21_V_per_m2": -10.5, "asymmetry": 0.0, "isotope": "73Ge", "quadrupole_coupling_size_MHz": 49.9, "highest_NQR_line_MHz": 8.31}, "Ge2": {"Vzz_1e21_V_per_m2": -13.3, "asymmetry": 0.19, "isotope": "73Ge", "quadrupole_coupling_size_MHz": 63.0, "highest_NQR_line_MHz": 10.5}, "Ge3": {"Vzz_1e21_V_per_m2": -11.7, "asymmetry": 0.04, "isotope": "73Ge", "quadrupole_coupling_size_MHz": 55.4, "highest_NQR_line_MHz": 9.23}, "Si": {"Vzz_1e21_V_per_m2": -4.55, "asymmetry": 0.06}}}, "ground_state": {"method": "r²SCAN", "program": "dft", "energy_above_hull_meV_per_atom": 36, "magnetic_order": "none"}, "notes_on_the_results": {"notes": ["At Ge1, Ge2, Ge3 and Si, a coarser mesh of k-points may change the gradient by up to a quarter, or by 0.04 × 10²¹ V/m² where it is small.", "Where the asymmetry is near 1, Vzz's sign and axis say little."]}, "run_times": {"this_property": ["r²SCAN single point with electric field gradients, 2 runs (7 atoms): 35 s (1,296 k-points) and 43 s (2,352 k-points) on 16 vCPUs (Intel Xeon)."]}}